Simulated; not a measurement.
{"formula": "CoSbTe3", "space_group": "Pnma", "property": "relaxed structure and formation energy", "method": {"name": "r²SCAN+rVV10", "program": "dft", "known_error": "On crystals of molecules or chains in our tests, it missed measured formation enthalpies by 0.07 eV per atom and volumes by 3% on average. Its competing phases and elements may have used any of our builds. Put on one zero, their energies agreed within 0.13 meV per atom in nine of ten, but about one magnetic run in fifty ended in another state."}, "notes": ["The values with spin–orbit coupling rest on a further run, with no atom moved. All the others leave it out.", "The hull is built from a list of measured and predicted phases of these elements, in the same method. Most of those were relaxed by a learned potential and then loosely by DFT, which in a few left the potential's cell as it was.", "In our tests the cohesive energies of 22 transition metals missed by 0.4 eV per atom on average, and a compound carries its elements' errors in proportion.", "A label such as Te1 counts that element's sites, in the structure's order.", "Our list of phases has no other structure of this formula, so none was compared."], "caution": "Some of these results are doubtful; see the notes after them.", "values": {"formation_energy_eV_per_atom": -0.101, "energy_above_hull_meV_per_atom": 67, "cohesive_energy_eV_per_atom": 3.16, "band_gap_eV": 0.0, "states_at_fermi_level_per_eV_per_atom": 0.03, "unenhanced_sommerfeld_coefficient_mJ_per_K2_per_mol_of_atoms": 0.08, "density_g_per_cm3": 7.13, "volume_Å3_per_atom": 26.24, "magnetic_order": "none", "formation_energy_with_spin_orbit_eV_per_atom": -0.093, "band_gap_with_spin_orbit_eV": 0.0, "states_at_fermi_level_with_spin_orbit_per_eV_per_atom": 0.07, "dimensions_of_bonding": 1, "is_polar": false, "nearest_neighbours_Å": {"Co–Te": 2.54, "Sb–Te": 2.86}, "neighbours": {"Co": "6 Te at 2.54 to 2.61 Å [CoTe₆ octahedron, angles 81 to 100°]", "Sb": "6 Te (3 at 2.86 to 2.96 and 3 at 3.33 to 3.40 Å) [2 more Te at 3.85 Å]", "Te1": "2 Co at 2.61 Å (99° apart) and 3 Sb (1 at 2.96 and 2 at 3.40 Å)", "Te2": "1 Co at 2.56 Å and 2 Sb at 2.86 Å", "Te3": "3 Co (1 at 2.54 and 2 at 2.59 Å) and 1 Sb at 3.33 Å"}, "shortest_distances_of_other_pairs_Å": {"Co–Co": 3.87, "Sb–Sb": 3.96}, "lowest_mixture_of_other_formulas": [{"formula": "CoTe2", "space_group": "Pnnm", "share_of_atoms": 0.48, "formation_energy_eV_per_atom": -0.192, "structure_is_from": "the Materials Project"}, {"formula": "Sb2Te3", "space_group": "R-3m", "share_of_atoms": 0.4, "formation_energy_eV_per_atom": -0.128, "structure_is_from": "the Materials Project"}, {"formula": "CoSbTe", "space_group": "Pmn2_1", "share_of_atoms": 0.12, "formation_energy_eV_per_atom": -0.205, "structure_is_by_analogy": true}], "energy_above_that_mixture_meV_per_atom": 67}, "structure": {"cell": {"a": 9.51, "b": 3.958, "c": 13.944}, "sites": [["Co", "4c", 0.1623, 0.25, 0.0448], ["Sb", "4c", 0.0084, 0.25, 0.6633], ["Te", "4c", 0.1808, 0.25, 0.4869], ["Te", "4c", 0.2842, 0.25, 0.2088], ["Te", "4c", 0.4956, 0.25, 0.5978]], "relaxed_in": "r²SCAN+rVV10", "before_relaxation": {"source": "a guess, made by putting other elements into a known structure and scaling its cell", "space_group": "Pnma", "cell": {"a": 9.737, "b": 3.993, "c": 14.119}, "sites": [["Co", "4c", 0.1557, 0.25, 0.0439], ["Sb", "4c", 0.031, 0.25, 0.6557], ["Te", "4c", 0.1735, 0.25, 0.4841], ["Te", "4c", 0.2873, 0.25, 0.2105], ["Te", "4c", 0.4983, 0.25, 0.6065]]}}, "notes_on_the_results": {"notes": ["DFT reaches this structure both by itself and after a learned potential has taken the relaxation's first steps. No distortion of lower symmetry was looked for, except any that an order of spins or orbitals brings, so the crystal may be unstable against one.", "The states at the Fermi level are averaged over about 0.1 eV. Its bands overlap so little that this average may be what gives it most of them, so they and the Sommerfeld coefficient are only rough.", "Through its 6 Te, Co shares edges with 4 Co and 3 Sb, and corners with 5 Sb. Through its 6 Te, Sb shares edges with 3 Co and 4 Sb, and corners with 5 Co.", "The strongest bonds, judged by their lengths, form chains, and the shortest contact between those is Sb–Te at 3.33 Å.", "The formation energy is relative to ferromagnetic fcc Co (lower in r²SCAN+rVV10 than its usual form), rhombohedral Sb and trigonal Te.", "No lower state came from starting with parallel or opposed spins.", "It has no gap, as the valence and conduction bands overlap, by at least 0.03 eV.", "With spin–orbit coupling it has no gap, as the valence and conduction bands overlap by at least 0.11 eV. Without it there is none, as they overlap by at least 0.03 eV. The two overlaps come from different k-points, so a change in them needn't all be the coupling's.", "Its bands, in r²SCAN+rVV10, touch or overlap only slightly, and that functional can close a real gap."]}, "run_times": {"relaxation_and_ground_state": ["The learned potential PET-OMat, first guess at the structure, which DFT may not use (20 atoms): 7 s on 4 vCPUs (Intel Xeon).", "r²SCAN+rVV10 single point, 2 runs (20 atoms, 20 k-points, spin-polarised): 38 to 50 s each on 4 vCPUs (AMD EPYC).", "r²SCAN+rVV10 single point, 12 runs: from 11 s (20 atoms, 60 k-points, light settings) to 89 s (40 atoms, 36 k-points, spin-polarised, light settings) on 16 vCPUs, summing to 5.8 min.", "r²SCAN+rVV10 relaxation, 4 runs (20 atoms): from 15 s (20 k-points, 4 steps) to 36 s (180 k-points, 4 steps) on 16 vCPUs (AMD EPYC), summing to 1.7 min.", "r²SCAN+rVV10 single point with band energies, 2 runs (20 atoms, 84 k-points): 16 s (bands at 14 k-points) and 38 s (bands at 107 k-points) on 16 vCPUs (AMD EPYC).", "r²SCAN+rVV10 single point with density of states (20 atoms, 48 k-points, 384-point k-mesh for the density of states): 25 s on 16 vCPUs (AMD EPYC).", "r²SCAN+rVV10+SOC single point with density of states (20 atoms, 48 k-points, 384-point k-mesh for the density of states): 90 s on 16 vCPUs (AMD EPYC).", "r²SCAN+rVV10+SOC single point with band energies (20 atoms, 48 k-points, bands at 13 k-points): 53 s on 16 vCPUs (AMD EPYC).", "Together these used 3.1 vCPU-hours."]}}